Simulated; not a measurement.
{"formula": "YTiO3", "space_group": "Pnma", "property": "the optical frequencies, with the atoms that move in each", "method": {"name": "lattice dynamics at Γ, starting from the crystal as relaxed in RPBE", "program": "our DFT code", "run_in": "RPBE", "as_run": ["Our DFT code calculated the vibrations at Γ by perturbation theory in RPBE, for the relaxed crystal, in its magnetic order."], "in_general": "The harmonic frequencies at the zone centre of the primitive cell are calculated in the ground state's own method and magnetic order, for a metal or an insulator. They leave out the longitudinal shift, anharmonicity and the rest of the zone, so they can't show that a crystal is stable. Against 15 or more crystals' measurements, r²SCAN's and HSE06's highest frequency was typically 2 or 3% off, more if soft. Our DFT code gives the force constants, or VASP the forces on displaced atoms, from which our own scripts take them. The scripts impose the crystal's symmetry and the acoustic sum rule, and find the modes.", "caveats": ["The ground state's runs didn't search the filling of the open d or f shell, so a state of lower energy, perhaps with a gap, may have been missed."]}, "notes": ["Our DFT code calculated the vibrations at Γ by perturbation theory in RPBE, for the relaxed crystal, in its magnetic order."], "structure": {"cell": {"a": 5.742, "b": 7.76, "c": 5.377}, "sites": [["Y", "4c", 0.0709, 0.25, 0.4775], ["Ti", "4a", 0, 0, 0], ["O", "4c", 0.453, 0.25, 0.6228], ["O", "8d", 0.1971, 0.5589, 0.6912]], "relaxed_in": "RPBE", "starting_structure": "a measured one from the Crystallography Open Database"}, "values": {"lowest_optical_vibration_at_Γ_in_cm⁻¹": 87, "highest_vibration_at_Γ_without_the_longitudinal_shift_in_cm⁻¹": 490}, "notes_on_the_results": {"notes": ["Optical vibrations at Γ in cm⁻¹, each with the element that has the largest share of its kinetic energy: 87 (68% Y), 121 (75% Y), 123 (93% Y), 129 (93% Y), 131 (74% Y), 132 (67% Y), 136 (91% Y), 144 (52% O), 149 (79% Y), 155 (39% Ti), 176 (45% Y), 181 (74% Ti), 190 (97% Y), 201 (38% Y), 215 (90% Ti), 229 (76% Ti), 237 (74% O), 248 (78% O), 255 (54% O), 267 (93% O), 270 (65% Ti), 274 (70% Ti), 290 (48% O), 294 (97% O), 294 (91% O), 296 (98% O), 301 (95% O), 302 (78% Ti), 314 (95% O), 316 (73% O), 316 (68% O), 324 (63% Ti), 330 (73% Ti), 332 (47% Ti), 334 (61% O), 357 (99% O), 362 (80% O), 371 (66% Ti), 384 (98% O), 385 (100% O), 394 (88% O), 396 (100% O), 412 (93% O), 417 (100% O), 438 (100% O), 439 (93% O), 443 (99% O), 445 (100% O), 458 (92% O), 463 (98% O), 464 (97% O), 465 (94% O), 465 (100% O), 480 (98% O), 487 (80% O), 489 (91% O), 490 (100% O).", "Each element's frequency in cm⁻¹, if one of its atoms moved in every primitive cell, all in step, with the other atoms held, as a root mean square over sites and directions: Y 169, Ti 277 and O 371. The root mean square of all the frequencies at Γ, with the three acoustic ones as zero, is 322 cm⁻¹."]}, "run_times": {"this_calculation": ["Our DFT code, RPBE DFPT Γ-point phonons with their ground state (20 atoms, 392 k-points, spin-polarised): 1.8 h on 16 vCPUs (Intel Xeon)."]}}